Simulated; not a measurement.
{"formula": "PrCuSb2", "space_group": "P4/nmm", "property": "surface energy and work function", "of": {"face": "(0 0 1)", "terminations": ["2 Sb, with Pr at 2.58 Å beneath it as cut", "Pr, with Sb at 1.10 Å beneath it as cut"]}, "method": {"name": "r²SCAN on a slab", "program": "our DFT code", "known_error": "In our r²SCAN tests, work functions were 0.2 eV too low on average and up to 0.7 (37 faces of 16 crystals), and five elements' mean surface energies within 21% of measurement; compounds' are untested."}, "notes": ["The surface stress is rough: in our test on one face of a metal, it went from 0.8 to 1.9 N/m with the mesh and the thickness.", "The cut breaks 21.3 Pr–Sb (3.37 Å) bonds per nm², for the two new faces together.", "The slab's two sides differ, so its energy and stress are their means, and any pair of numbers is in the order of the terminations.", "The slab is bare and stoichiometric. A learned potential (PET-OMat) chose its cut and starting positions, from which r²SCAN relaxed it, with its middle held. A reconstruction may have been missed, and no other thickness was tried.", "The values leave out spin–orbit coupling.", "The remaining notes are on the crystal's structure and ground state.", "Pr is calculated as trivalent, with its 4f electrons held in the core, so their moment and levels are left out. Its PAW file is pslibrary's, regenerated with an added f projector that was set by agreement with VASP.", "The ground state's values with spin–orbit coupling are our DFT code's without it, plus the changes that VASP finds in r²SCAN, since our DFT code can't add it with our PAW files that hold 4f electrons in the core."], "values": {"mean_surface_energy_J_per_m2": 1.06, "work_function_eV": [5.27, 2.21], "mean_tensile_surface_stress_averaged_over_directions_N_per_m": -0.7, "outer_atoms_move_out_from_slab_middle_A": [{"Sb": 0.04}, {"Pr": -0.43}]}, "structure": {"origin_choice": 2, "cell": {"a": 4.337, "c": 10.41}, "sites": [["Pr", "2c", 0.25, 0.25, 0.2525], ["Cu", "2a", 0.75, 0.25, 0], ["Sb", "2b", 0.75, 0.25, 0.5], ["Sb", "2c", 0.25, 0.25, 0.8532]], "relaxed_in": "r²SCAN", "starting_structure": "a calculated one from the Materials Project", "slab": {"atoms": 16, "thickness_A": 20.8, "surface_cell": {"a": 4.34, "b": 4.34, "gamma": 90.0}}}, "ground_state": {"method": "r²SCAN", "program": "our DFT code", "energy_above_hull_meV_per_atom": 0, "magnetic_order_without_4f_moments": "none"}, "notes_on_the_results": {"notes": ["Another cut of this face gives 0.81 J/m²."]}, "run_times": {"this_property": ["The learned potential PET-OMat, first guess at the structure, which DFT may not use (8 atoms): 11 s on 4 vCPUs (AMD EPYC).", "The learned potential PET-OMat, screening and relaxations of candidate slabs, 3 runs (at most 112 atoms): from 35 s (1 face) to 3.0 min (12 faces) on 16 vCPUs (AMD EPYC), summing to 4.2 min.", "Our DFT code, r²SCAN relaxation in a fixed cell, 4 runs (cell with vacuum): from 24 s (16 atoms, 81 k-points, 5 steps) to 54 s (32 atoms, 45 k-points, 5 steps) on 16 vCPUs (AMD EPYC), summing to 2.9 min.", "Our DFT code, r²SCAN single point, 5 runs: from 23 s (16 atoms, 169 k-points, cell with vacuum) to 58 s (32 atoms, 91 k-points, cell with vacuum) on 16 vCPUs (AMD EPYC), summing to 3.0 min.", "Our DFT code, r²SCAN single point, 3 runs (8 atoms): from 24 s (1,183 k-points) to 71 s (1,105 k-points) on 4 vCPUs (AMD EPYC), summing to 2.5 min.", "Together these used 2.9 vCPU-hours.", "These runs were for 4 cuts of its faces together."]}}